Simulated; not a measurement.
{"formula": "RhPb", "space_group": "P6/mmm", "property": "relaxed structure and ground state", "method": {"name": "BLYP", "program": "dft", "in_general": "The crystal is relaxed with density functional theory in a plane-wave PAW code, using BLYP, a GGA functional, with spin. DFT starts from a learned potential's guess (PET-MAD or PET-OMat) where that lies near the starting structure, and from the starting structure too where the guess goes far. A few collinear magnetic orders are tried wherever a moment survives, and the relaxation keeps the starting symmetry unless such an order lowers it. All this is at 0 K, for perfectly ordered crystals, without zero-point energy, spin–orbit coupling, a Hubbard U or long-range dispersion forces."}, "structure": {"cell": {"a": 5.885, "c": 4.612}, "sites": [["Rh", "3f", 0.5, 0, 0], ["Pb", "1a", 0, 0, 0], ["Pb", "2d", "1/3", "2/3", 0.5]], "relaxed_in": "BLYP", "starting_structure": "a measured one from the Crystallography Open Database", "before_relaxation": {"space_group": "P6/mmm", "cell": {"a": 5.678, "c": 4.428}, "sites": [["Rh", "3f", 0.5, 0, 0], ["Pb", "1a", 0, 0, 0], ["Pb", "2d", "1/3", "2/3", 0.5]]}}, "values": {"volume_Å3_per_atom": 23.06, "density_g_per_cm3": 11.17, "formation_energy_eV_per_atom": -0.07, "band_gap_eV": 0.0, "magnetic_order": "none"}, "measured": ["Measured at an unlisted temperature: a = 5.678 Å and c = 4.428 Å (Zeitschrift für Metallkunde 63, 751, 1972; COD 1537877). The relaxed volume is 11.9% larger."], "notes_on_the_results": {"notes": ["Relaxed RhPb: space group P6/mmm, 6 atoms in the primitive cell, 23.06 Å³ per atom, 11.17 g/cm³", "Neighbours: Rh has 6 Pb (4 at 2.86 and 2 at 2.94 Å) and 4 Rh at 2.94 Å. Pb1 has 6 Rh at 2.94 Å. Pb2 has 6 Rh at 2.86 Å and 3 Pb at 3.40 Å.", "Formation energy: −0.070 eV per atom, from fcc Rh (space group Fm-3m) and fcc Pb (space group Fm-3m).", "Magnetism: no moments. No lower state came from starting with parallel spins.", "Band gap (BLYP): none, so it is a metal. The density of states at the Fermi level, averaged over about 0.1 eV, is 0.41 per eV per atom."]}, "run_times": {"this_calculation": ["BLYP single point, 5 runs (6 atoms): from 6 s (80 k-points, spin-polarised) to 8 s (891 k-points) on 4 vCPUs (AMD EPYC), summing to 34 s.", "BLYP relaxation (6 atoms, 441 k-points, 5 steps): 15 s on 4 vCPUs (AMD EPYC).", "BLYP single point with band energies (6 atoms, 441 k-points, bands at 148 k-points): 10 s on 4 vCPUs (AMD EPYC).", "Together these used 3.9 vCPU-minutes."]}}